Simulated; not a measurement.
{"formula": "BiMgO(AsO4)", "space_group": "P-1", "property": "refractive index and optical absorption", "method": {"name": "r²SCAN by independent particles, moved to HSE06's gap, without excitons, local fields, phonons or spin–orbit coupling", "program": "dft", "known_error": "In our tests on 54 crystals with direct gaps over 1.2 eV, it missed the refractive index measured below the gap by 3% on average, while Abbe numbers were about a quarter too high, and absorption near the edge was often only half the measured."}, "notes": ["If p, d or f levels of Bi form a band edge, spin–orbit coupling mixes them, which can brighten a weak or forbidden transition, though not one that parity forbids, and can shrink the spread between polarisations.", "The onsets share the error of HSE06's gap. In our tests on 56 compounds of Tl, Pb or Bi, HSE06 without spin–orbit coupling missed the measured gap by 0.5 eV on average, and was usually too wide.", "Coordinates of k are in the reciprocal axes of the conventional cell.", "The remaining notes are on the crystal's structure and ground state.", "With spin–orbit coupling a gap in r²SCAN is usually too narrow, so it needn't be nearer the real one than the gap without."], "caution": "Some of these results are doubtful; see the notes after them.", "structure": {"cell": {"a": 5.29, "b": 6.764, "c": 6.868, "alpha": 110.81, "beta": 107.95, "gamma": 95.86}, "sites": [["Bi", "2i", 0.0921, 0.2609, 0.0321], ["Mg", "2i", 0.331, 0.8656, 0.7295], ["As", "2i", 0.3425, 0.3161, 0.6127], ["O", "2i", 0.0814, 0.2751, 0.3742], ["O", "2i", 0.234, 0.1549, 0.7258], ["O", "2i", 0.2688, 0.9998, 0.0477], ["O", "2i", 0.3721, 0.7394, 0.4277], ["O", "2i", 0.4181, 0.5832, 0.7921]], "relaxed_in": "r²SCAN", "starting_structure": "a guess, made by putting other elements into another crystal's structure, and relaxing or resizing it with learned potentials"}, "values": {"refractive_index_at_long_wavelengths": 1.95, "electronic_permittivity": 3.79, "refractive_index_at_589_nm": 1.99, "refractive_index_at_589_nm_by_polarisation": {"at 43° from c": 1.96, "at 40° from a": 1.98, "at 47° from b": 2.03}, "birefringence_at_long_wavelengths": 0.072, "birefringence_at_589_nm": 0.078, "abbe_number": 31, "onset_of_direct_absorption_at_1_per_μm_eV": 5.13, "onset_above_band_gap_eV": 0.28, "onset_of_direct_absorption_at_10_per_μm_eV": 5.5, "direct_absorption_at_589_nm_per_μm": 0, "efficiency_of_an_ideal_solar_cell_0.5_μm_thick_by_direct_absorption_percent": 0.0}, "ground_state": {"method": "r²SCAN", "program": "dft", "energy_above_hull_meV_per_atom": 0, "magnetic_order": "none"}, "notes_on_the_results": {"notes": ["Every transition is moved up by 0.80 eV, which makes the least direct gap 5.00 eV, as in HSE06. The band gap in HSE06 is 4.85 eV, and without phonons nothing is absorbed between the two.", "The transition across r²SCAN's least direct gap, at the zone-boundary point k = (0, 0, 0.5), is forbidden or nearly so: its Kane energy 2|p|²/m is under 0.01 eV. The first transition at that point whose mean Kane energy is 1 eV or more lies 0.57 eV higher.", "Some polarisation reaches 1 per μm at 5.08 eV, and at 5.33 eV all of them do, a spread of 0.26 eV. The first polarisation lies at 35° from b and the last at 47° from c, 89° apart.", "Up to 12 eV, the mean ε₂, smoothed, has peaks of 5.2 at 6.5 eV, 4.0 at 8.5 eV and 3.2 at 10.9 eV.", "Spin–orbit coupling, which is left out, narrows the least direct gap by 0.31 eV, and may move the onsets by as much.", "The remaining notes are on the crystal's structure and ground state.", "Without spin–orbit coupling, a wide gap in r²SCAN of an oxide of Bi is typically within about 10% of the measured edge of absorption."]}, "run_times": {"this_property": ["HSE06 single point with band energies (16 atoms, 36 k-points, bands at 10 k-points): 34 s on 16 vCPUs (AMD EPYC).", "r²SCAN single point with independent-particle optics, 2 runs (16 atoms, 80 k-points): 28 s (1 k-point for the optics, 28 empty bands) and 22 min (47 empty bands) on 4 vCPUs (AMD EPYC).", "Together these used 99 vCPU-minutes."]}}